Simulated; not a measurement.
{"formula": "YScAg2", "space_group": "P4/mmm", "property": "relaxed structure and formation energy", "method": {"name": "r²SCAN", "program": "dft", "known_error": "On alloys and other crystals with few anions or none in our tests, it missed measured formation enthalpies by 0.05 eV per atom and volumes by 1.5% on average. Its competing phases and elements may have used any of our builds. Put on one zero, their energies agreed within 0.13 meV per atom in nine of ten, but about one magnetic run in fifty ended in another state."}, "notes": ["A learned potential took the relaxation's first steps, and DFT finished it. No distortion of lower symmetry was looked for, except any that an order of spins or orbitals brings, so the crystal may be unstable against one.", "The hull is built from a list of measured and predicted phases of these elements, in the same method. Most of those were relaxed by a learned potential and then loosely by DFT, which in a few left the potential's cell as it was.", "In our tests the cohesive energies of 22 transition metals missed by 0.4 eV per atom on average, and a compound carries its elements' errors in proportion.", "The states at the Fermi level are averaged over about 0.1 eV.", "The formation energy is relative to hcp Y (ferromagnetic in r²SCAN, unlike the real metal; the moments lower that metal by about 40 meV per Y atom), hcp Sc (ferromagnetic in r²SCAN, unlike the real metal; the moments lower that metal by about 40 meV per Sc atom) and fcc Ag.", "Our list of phases has no other structure of this formula, so none was compared."], "structure": {"cell": {"a": 3.509, "c": 7.088}, "sites": [["Y", "1a", 0, 0, 0], ["Sc", "1b", 0, 0, 0.5], ["Ag", "2h", 0.5, 0.5, 0.2763]], "relaxed_in": "r²SCAN", "before_relaxation": {"source": "a calculated one from the Alexandria database", "space_group": "P4/mmm", "cell": {"a": 3.518, "c": 7.167}, "sites": [["Y", "1a", 0, 0, 0], ["Sc", "1b", 0, 0, 0.5], ["Ag", "2h", 0.5, 0.5, 0.2753]]}}, "values": {"formation_energy_eV_per_atom": -0.287, "energy_above_hull_meV_per_atom": 8, "cohesive_energy_eV_per_atom": 3.76, "band_gap_eV": 0.0, "states_at_fermi_level_per_eV_per_atom": 0.64, "unenhanced_sommerfeld_coefficient_mJ_per_K2_per_mol_of_atoms": 1.52, "density_g_per_cm3": 6.65, "volume_Å3_per_atom": 21.82, "magnetic_order": "none", "dimensions_of_bonding": 3, "is_polar": false, "nearest_neighbours_Å": {"Sc–Ag": 2.94, "Y–Ag": 3.16}, "neighbours": {"Y": "8 Ag at 3.16 Å, 4 Y at 3.51 Å and 2 Sc at 3.54 Å", "Sc": "8 Ag at 2.94 Å, 4 Sc at 3.51 Å and 2 Y at 3.54 Å", "Ag": "4 Sc at 2.94 Å, 4 Y at 3.16 Å and 5 Ag (1 at 3.17 and 4 at 3.51 Å)"}, "lowest_mixture_of_other_formulas": [{"formula": "ScAg", "space_group": "Pm-3m", "share_of_atoms": 0.5, "formation_energy_eV_per_atom": -0.266, "structure_is_from": "the Materials Project"}, {"formula": "YAg", "space_group": "Pm-3m", "share_of_atoms": 0.5, "formation_energy_eV_per_atom": -0.323, "structure_is_from": "the Materials Project"}], "energy_above_that_mixture_meV_per_atom": 8}, "notes_on_the_results": {"notes": ["The relaxed crystal is itself among the listed phases, one from Alexandria.", "No lower state came from starting with parallel or opposed spins."]}, "run_times": {"relaxation_and_ground_state": ["The learned potential PET-MAD, first guess at the structure, which DFT may not use (4 atoms): 10 s on 4 vCPUs (Intel Xeon).", "r²SCAN single point, 11 runs: from 5 s (4 atoms, 400 k-points, light settings) to 16 s (8 atoms, 192 k-points, spin-polarised, light settings) on 4 vCPUs (AMD EPYC), summing to 1.7 min.", "r²SCAN relaxation (4 atoms, 432 k-points, 5 steps): 14 s on 4 vCPUs (AMD EPYC).", "r²SCAN relaxation (4 atoms, 2,352 k-points, 4 steps): 11 s on 16 vCPUs (AMD EPYC).", "r²SCAN single point with band energies (4 atoms, 486 k-points, bands at 242 k-points): 11 s on 4 vCPUs (AMD EPYC).", "Together these used 12 vCPU-minutes."]}}